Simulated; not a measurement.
{"formula": "Rb3Ba2NpO6", "space_group": "C2/m", "property": "relaxed structure and formation energy", "method": {"name": "r²SCAN", "program": "dft", "known_error": "On compounds of Pa to Cm in our tests, with or without rVV10, it missed over 50 measured formation enthalpies by 0.07 to 0.08 eV per atom and 147 volumes by 2.2% on average."}, "notes": ["A learned potential took the relaxation's first steps, and DFT finished it. No distortion of lower symmetry was looked for, except any that an order of spins or orbitals brings, so the crystal may be unstable against one.", "The values with spin–orbit coupling rest on a further run, with no atom moved and the spins started along c. All the others leave it out. With Pa to Cm we haven't tested the coupling's effect on the formation energy against measurement, and it can differ much between functionals and between programs.", "The hull is built from a list of measured and predicted phases of these elements, in the same method. Most of those were relaxed by a learned potential and then loosely by DFT, which in a few left the potential's cell as it was.", "In our tests the cohesive energies of Th to Cm missed by up to 1 eV per atom.", "A label such as Rb1 counts that element's sites, in the structure's order.", "The formation energy is relative to bcc Rb, bcc Ba, α-Np and O₂ molecules.", "Our list of phases has no other structure of this formula, so none was compared.", "A partly filled 5f shell has several states in r²SCAN, and a calculation can end in one that is up to 0.1 eV per atom above the lowest, with another gap and another ranking of the magnetic orders.", "The moments on neptunium are the spins alone, without the orbital moment, which opposes the spin and is usually as large or larger. The real moments on neptunium, and their order, may be quite different, or they may vanish.", "Neptunium has no stable isotope, so this crystal is radioactive.", "With spin–orbit coupling a gap in r²SCAN is usually too narrow, so it needn't be nearer the real one than the gap without.", "r²SCAN can choose the wrong magnetic order, or give one to a crystal that really has none."], "caution": "Some of these results are doubtful; see the notes after them.", "values": {"formation_energy_eV_per_atom": -2.565, "energy_above_hull_meV_per_atom": 0, "cohesive_energy_eV_per_atom": 4.88, "band_gap_eV": 1.12, "gap_is_direct": false, "least_direct_gap_eV": 1.2, "density_g_per_cm3": 5.88, "volume_Å3_per_atom": 20.35, "magnetic_order": "ferromagnetic", "kind_of_order_is_decided_in_this_method": false, "net_moment_μB_per_formula_unit": 2.0, "formation_energy_with_spin_orbit_eV_per_atom": -2.579, "band_gap_with_spin_orbit_eV": 0.94, "dimensions_of_bonding": 3, "is_polar": false, "nearest_neighbours_Å": {"Np–O": 2.17, "Ba–O": 2.69, "Rb–O": 2.85}, "neighbours": {"Rb1": "6 O (4 at 2.87 and 2 at 3.26 Å)", "Rb2": "6 O (2 at 2.85, 2 at 2.87 and 2 at 3.32 Å)", "Ba": "6 O (2 at 2.69, 2 at 2.70 and 2 at 2.71 Å)", "Np": "6 O (4 at 2.17 and 2 at 2.20 Å) [NpO₆ octahedron]", "O1": "1 Np at 2.20 Å, 2 Ba at 2.69 Å and 3 Rb (2 at 2.85 and 1 at 3.26 Å)", "O2": "1 Np at 2.17 Å, 2 Ba at 2.70 and 2.71 Å and 3 Rb (2 at 2.87 and 1 at 3.32 Å)"}, "shortest_distances_of_other_pairs_Å": {"Rb–Rb": 3.73, "Ba–Ba": 3.8, "Ba–Np": 3.81, "Rb–Np": 3.88, "Rb–Ba": 3.9}, "lowest_mixture_of_other_formulas": [{"formula": "RbBaNpO4", "space_group": "I4mm", "share_of_atoms": 0.389, "formation_energy_eV_per_atom": -2.995, "structure_is_from": "Alexandria"}, {"formula": "Rb6NpO6", "space_group": "R-3", "share_of_atoms": 0.361, "formation_energy_eV_per_atom": -2.056, "structure_is_by_analogy": true}, {"formula": "BaO", "space_group": "Fm-3m", "share_of_atoms": 0.222, "formation_energy_eV_per_atom": -2.759, "structure_is_from": "the Materials Project"}, {"formula": "Rb", "share_of_atoms": 0.028}], "energy_above_that_mixture_meV_per_atom": -44}, "structure": {"cell": {"a": 6.622, "b": 11.417, "c": 6.816, "beta": 108.64}, "sites": [["Rb", "2a", 0, 0, 0], ["Rb", "4g", 0, 0.3369, 0], ["Ba", "4h", 0, 0.1662, 0.5], ["Np", "2d", 0, 0.5, 0.5], ["O", "4i", 0.2837, 0, 0.6867], ["O", "8j", 0.2002, 0.3636, 0.6859]], "relaxed_in": "r²SCAN", "before_relaxation": {"source": "a calculated one from the Alexandria database", "space_group": "C2/m", "cell": {"a": 6.666, "b": 11.559, "c": 6.928, "beta": 108.74}, "sites": [["Rb", "2a", 0, 0, 0], ["Rb", "4g", 0, 0.3393, 0], ["Ba", "4h", 0, 0.1669, 0.5], ["Np", "2d", 0, 0.5, 0.5], ["O", "4i", 0.2873, 0, 0.6852], ["O", "8j", 0.1983, 0.3637, 0.6856]]}}, "notes_on_the_results": {"notes": ["The lowest orders that were compared lie within 1 meV per magnetic atom of each other, so in this method the crystal would order only below about 10 K, if at all, unless other pairs of spins couple more strongly.", "Through its 6 O, Ba shares edges with 3 Ba and 3 Np. Through its 6 O, Np shares edges with 6 Ba. That count leaves out Rb.", "The relaxed crystal is itself among the listed phases, one from Alexandria.", "The magnetic order is undecided, since the lowest states are too close to rank with confidence.", "The band gap is indirect, from a point near k = (0.54, 0, −0.46) to the zone-boundary point k = (0, 0, 0.5). Both edges of the gap belong to the majority spin. The least direct gap within one spin lies at the zone-boundary point k = (0, 0, 0.5). r²SCAN puts the filled 5f levels of neptunium too high and the empty ones too low, so the real gap may be much wider than r²SCAN's, as it was by 1.5 to 2 eV in our tests of three dioxides. Here k is in the reciprocal axes of the conventional cell."]}, "run_times": {"relaxation_and_ground_state": ["The learned potential PET-OMat, first guess at the structure, which DFT may not use (12 atoms): 7 s on 4 vCPUs (AMD EPYC).", "r²SCAN single point, 8 runs: from 8 s (12 atoms, 36 k-points, light settings) to 53 s (24 atoms, 20 k-points, spin-polarised, light settings) on 4 vCPUs (Intel Xeon), summing to 4.8 min.", "r²SCAN single point, 11 runs (spin-polarised): from 12 s (12 atoms, 36 k-points) to 3.0 min (24 atoms, 20 k-points, light settings) on 16 vCPUs, summing to 7.8 min.", "r²SCAN relaxation (12 atoms, 36 k-points, spin-polarised, 16 steps): 2.2 min on 16 vCPUs (Intel Xeon).", "r²SCAN single point with band energies, 2 runs (12 atoms, 192 k-points, spin-polarised): 25 s (bands at 100 k-points) and 36 s (bands at 58 k-points) on 16 vCPUs.", "r²SCAN single point with band energies (12 atoms, 3×3×3 k-mesh, bands at 17 k-points, spin-polarised): 35 s on 4 vCPUs (Intel Xeon).", "r²SCAN+SOC single point with band energies, 2 runs (12 atoms, 3×3×3 k-mesh): 72 s (bands at 17 k-points) and 1.8 min (with a search for the band edges over many further k-points) on 16 vCPUs.", "Together these used 4.1 vCPU-hours."]}}